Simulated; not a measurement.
{"formula": "ScAl3", "space_group": "P6_3/mmc", "property": "surface energy and work function", "of": {"face": "(1 0 -1 0)", "terminations": ["Sc, with Al at 0.09 Å beneath it as cut", "2 Al, with Sc2Al2 at 0.89 Å beneath it as cut"]}, "method": {"name": "r²SCAN on a slab", "program": "dft", "known_error": "In our r²SCAN tests, work functions were 0.2 eV too low on average and up to 0.7 (37 faces of 16 crystals), and five elements' mean surface energies within 21% of measurement; compounds' are untested."}, "notes": ["The surface stress is rough: in our test on one face of a metal, it went from 0.8 to 1.9 N/m with the mesh and the thickness.", "The cut breaks 22.2 Al–Al (2.76 to 3.08 Å) and 22.2 Sc–Al (2.87 to 2.92 Å) bonds per nm², for the two new faces together.", "The slab's two sides differ, so its energy and stress are their means, and any pair of numbers is in the order of the terminations.", "The slab is bare and stoichiometric. A learned potential (PET-OMat) chose its cut and starting positions, from which r²SCAN relaxed it, with its middle held. A reconstruction may have been missed, and no other thickness was tried."], "values": {"mean_surface_energy_J_per_m2": 1.41, "work_function_eV": [4.16, 4.09], "mean_tensile_surface_stress_averaged_over_directions_N_per_m": 1.2, "outer_atoms_move_out_from_slab_middle_A": [{"Sc": -0.01}, {"Al": -0.13}]}, "structure": {"cell": {"a": 5.834, "c": 9.281}, "sites": [["Sc", "2a", 0, 0, 0], ["Sc", "2c", "1/3", "2/3", 0.25], ["Al", "6g", 0.5, 0, 0], ["Al", "6h", 0.8242, 0.6484, 0.25]], "relaxed_in": "r²SCAN", "starting_structure": "a calculated one from the Alexandria database", "slab": {"atoms": 48, "thickness_A": 15.2, "surface_cell": {"a": 5.83, "b": 9.28, "gamma": 90.0}}}, "ground_state": {"method": "r²SCAN", "program": "dft", "energy_above_hull_meV_per_atom": 14, "magnetic_order": "none"}, "notes_on_the_results": {"notes": ["Another cut of this face gives 1.46 J/m², as the mean of its two sides.", "The remaining notes are on the crystal's structure and ground state.", "The crystal lies 14 meV per atom above another structure of this formula, one from the Materials Project in space group Pm-3m."]}, "run_times": {"this_property": ["The learned potential PET-OMat, first guess at the structure, which DFT may not use (16 atoms): 9 s on 4 vCPUs (AMD EPYC).", "The learned potential PET-OMat, screening and relaxations of candidate slabs, 3 runs (at most 112 atoms): from 63 s (1 face) to 3.3 min (12 faces) on 16 vCPUs (AMD EPYC), summing to 5.6 min.", "r²SCAN relaxation in a fixed cell, 5 runs (cell with vacuum): from 28 s (32 atoms, 49 k-points, 6 steps) to 2.6 min (96 atoms, 14 k-points, 5 steps) on 16 vCPUs (AMD EPYC), summing to 7.0 min.", "r²SCAN single point, 10 runs: from 7 s (16 atoms, 700 k-points) to 2.4 min (96 atoms, 30 k-points, cell with vacuum) on 16 vCPUs (AMD EPYC), summing to 9.4 min.", "Together these used 5.9 vCPU-hours.", "These runs were for 5 cuts of its faces together."]}}